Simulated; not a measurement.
{"formula": "BaNd2Ti3O10", "space_group": "P2_1/m", "property": "the electronic and static permittivities, Born charges and optical vibrations at Γ", "method": {"name": "the dielectric response, starting from the crystal as relaxed in r²SCAN+D3", "program": "our DFT code", "run_in": "r²SCAN+D3", "as_run": ["Our DFT code calculated the response to a field and the vibrations at Γ by perturbation theory in r²SCAN+D3, for the relaxed crystal."], "by_quantity": ["birefringence: r²SCAN+D3, of the electrons alone, at long wavelengths; in size", "refractive index: r²SCAN+D3, of the electrons alone, at long wavelengths"], "in_general": "Perturbation theory gives the electronic permittivity and, except in most magnets, the Born charges. Where it can't take the ground state's functional, another stands in. Harmonic vibrations give the ions' part. Against measurements, r²SCAN's electronic permittivity was typically 5% off (HSE06's 2%), at worst 31% high or 66% low, and the top frequency 3%. Across 120 crystals, r²SCAN's static permittivity was typically 4% off below 20, and 21% above. Our DFT code gives the electrons' response and force constants. A repeat uses VASP. Our own scripts take slopes where runs give only forces or Berry phases, impose symmetry and sum rules, find the modes, and apply Gonze and Lee's formulas.", "caveats": ["Our PAW files hold the 4f electrons of Nd in the core, as those of a trivalent ion, so its 4f moments and levels are left out unless a method treats that shell by name."]}, "notes": ["Our DFT code calculated the response to a field and the vibrations at Γ by perturbation theory in r²SCAN+D3, for the relaxed crystal."], "structure": {"cell": {"a": 7.675, "b": 7.602, "c": 14.395, "beta": 97.58}, "sites": [["Ba", "2e", 0.1363, 0.25, 0.5173], ["Ba", "2e", 0.6318, 0.25, 0.5474], ["Nd", "2e", 0.2276, 0.25, 0.8483], ["Nd", "2e", 0.2926, 0.25, 0.1479], ["Nd", "2e", 0.7097, 0.25, 0.8454], ["Nd", "2e", 0.8015, 0.25, 0.1478], ["Ti", "2a", 0, 0, 0], ["Ti", "2b", 0.5, 0, 0], ["Ti", "4f", 0.0707, 0.5003, 0.2915], ["Ti", "4f", 0.4233, 0.5043, 0.7057], ["O", "2e", 0.0798, 0.25, 0.2857], ["O", "2e", 0.4161, 0.25, 0.7214], ["O", "2e", 0.5604, 0.25, 0.252], ["O", "2e", 0.5548, 0.25, 1.0243], ["O", "2e", 0.9332, 0.25, 0.9813], ["O", "2e", 0.9469, 0.25, 0.7527], ["O", "4f", 0.0479, 0.0427, 0.1319], ["O", "4f", 0.0897, 0.5406, 0.4123], ["O", "4f", 0.1862, 0.5076, 0.7456], ["O", "4f", 0.2472, 0.0579, 0.9904], ["O", "4f", 0.3186, 0.5119, 0.2709], ["O", "4f", 0.3856, -0.0037, 0.5834], ["O", "4f", 0.4872, 0.4642, 0.8685]], "relaxed_in": "r²SCAN+D3", "starting_structure": "a calculated one from the Materials Project"}, "values": {"electronic_permittivity": 4.91, "static_permittivity": 67.0, "refractive_index": 2.215, "birefringence": 0.085, "lowest_optical_vibration_at_Γ_in_cm⁻¹": 38, "highest_vibration_at_Γ_without_the_longitudinal_shift_in_cm⁻¹": 884, "highest_vibration_at_Γ_with_the_longitudinal_shift_in_cm⁻¹": 886}, "notes_on_the_results": {"notes": ["Electronic permittivity ε∞, with the ions held: 5.06 along b, and from 4.68 to 4.98 in the plane of a and c, with a mean of 4.91. Well below the gap and above the vibrations, the mean gives a refractive index of 2.215, and the birefringence is 0.085.", "Born charges in e, as means over directions, with their range over an element's sites: Ba +2.99 to +3.00, Nd +3.88 to +3.97, Ti +5.33 to +5.96, O −2.95 to −2.40.", "Static permittivity, with the ions free and the cell held: 70.8 along b, and from 29.4 to 101 in the plane of a and c, with a mean of 67.0. Of the 62.1 that the ions add to the mean, 11.7 comes from the vibration at 101 cm⁻¹ (kinetic energy 33% Nd, 32% Ti, 25% O and 10% Ba) and 6.39 from that at 63 cm⁻¹ (42% Nd, 34% Ba and 15% Ti). The lowest vibration that adds 0.1 or more is at 50 cm⁻¹ (68% Ba, 18% Nd and 11% O), and adds 3.50. The polar vibrations' mean frequency, weighted by what each adds and taken over inverse squares, is 94 cm⁻¹.", "Optical vibrations at Γ, without the longitudinal shift, run from 38 to 884 cm⁻¹, and number 189. The lowest one's kinetic energy is 63% Nd and 28% O, and the highest one's 74% O and 26% Ti. With the field that a long polar wave brings, the highest frequency in any direction is 886 cm⁻¹."]}, "run_times": {"this_calculation": ["Our DFT code, r²SCAN+D3 DFPT Γ-point phonons, permittivity and Born charges with their ground state (64 atoms, 24 k-points, 96-point k-mesh for the field's response in a reduced basis): 99 min on 32 vCPUs (AMD EPYC)."]}}